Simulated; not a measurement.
{"formula": "LaCrGa5", "space_group": "P4/mmm", "property": "relaxed structure and formation energy", "method": {"name": "r²SCAN", "program": "dft", "known_error": "On magnetic metals in our tests, it missed measured formation enthalpies by 0.08 eV per atom and volumes by 2% on average. Its competing phases and elements may have used any of our builds. Put on one zero, their energies agreed within 0.13 meV per atom in nine of ten, but about one magnetic run in fifty ended in another state."}, "notes": ["A learned potential took the relaxation's first steps, and DFT finished it. No distortion of lower symmetry was looked for, except any that an order of spins or orbitals brings, so the crystal may be unstable against one.", "The hull is built from a list of measured and predicted phases of these elements, in the same method. Most of those were relaxed by a learned potential and then loosely by DFT, which in a few left the potential's cell as it was.", "In our tests the cohesive energies of 22 transition metals missed by 0.4 eV per atom on average, and a compound carries its elements' errors in proportion.", "The states at the Fermi level are averaged over about 0.1 eV.", "A label such as Ga1 counts that element's sites, in the structure's order.", "Our list of phases has no other structure of this formula, so none was compared.", "r²SCAN puts the magnetic metals Cr, Fe and Co too low in energy beside many of their compounds, so one that has been made can seem unstable, most of all where that element is among its competing phases. In our tests, the formation energies of CoSb, Co₂P, Zr₂Co, HfCo₂, FeGe, FeSi and Cr₃Si lay about 0.1 to 0.2 eV per atom above measured ones, but those of Pt's alloys with Cr or Fe (CrPt₃, FePt, FePt₃ and Fe₃Pt) lay about as far below.", "r²SCAN can give a metal moments that are too large, or that the real one lacks, and can choose the wrong order."], "caution": "Some of these results are doubtful; see the notes after them.", "structure": {"cell": {"a": 4.455, "c": 7.091}, "sites": [["La", "1a", 0, 0, 0], ["Cr", "1b", 0, 0, 0.5], ["Ga", "1c", 0.5, 0.5, 0], ["Ga", "4i", 0, 0.5, 0.3114]], "relaxed_in": "r²SCAN", "before_relaxation": {"source": "a guess, made by putting other elements into a known structure and scaling its cell", "space_group": "P4/mmm", "cell": {"a": 4.423, "c": 7.101}, "sites": [["La", "1a", 0, 0, 0], ["Cr", "1b", 0, 0, 0.5], ["Ga", "1c", 0.5, 0.5, 0], ["Ga", "4i", 0, 0.5, 0.3077]]}}, "values": {"formation_energy_eV_per_atom": -0.306, "energy_above_hull_meV_per_atom": 132, "cohesive_energy_eV_per_atom": 3.39, "band_gap_eV": 0.0, "states_at_fermi_level_per_eV_per_atom": 0.33, "unenhanced_sommerfeld_coefficient_mJ_per_K2_per_mol_of_atoms": 0.78, "density_g_per_cm3": 6.37, "volume_Å3_per_atom": 20.11, "magnetic_order": "antiferromagnetic", "kind_of_order_is_decided_in_this_method": false, "net_moment_μB_per_formula_unit": 0.0, "dimensions_of_bonding": 3, "is_polar": false, "nearest_neighbours_Å": {"Cr–Ga": 2.6, "Ga–Ga": 2.67, "La–Ga": 3.14}, "neighbours": {"La": "12 Ga (8 at 3.14 and 4 at 3.15 Å) and 2 Cr at 3.55 Å", "Cr": "8 Ga at 2.60 Å and 2 La at 3.55 Å", "Ga1": "8 Ga at 3.14 Å and 4 La at 3.15 Å [cuboctahedron]", "Ga2": "2 Cr at 2.60 Å, 7 Ga (1 at 2.67, 2 at 3.14 and 4 at 3.15 Å) and 2 La at 3.14 Å"}, "lowest_mixture_of_other_formulas": [{"formula": "LaGa3", "space_group": "C2/m", "share_of_atoms": 0.571, "formation_energy_eV_per_atom": -0.682, "structure_is_by_analogy": true}, {"formula": "CrGa4", "space_group": "Im-3m", "share_of_atoms": 0.238, "formation_energy_eV_per_atom": -0.105, "structure_is_from": "the Materials Project"}, {"formula": "CrGa", "space_group": "P4/mmm", "share_of_atoms": 0.191, "formation_energy_eV_per_atom": -0.126, "structure_is_by_analogy": true}], "energy_above_that_mixture_meV_per_atom": 132}, "notes_on_the_results": {"notes": ["The formation energy is relative to double hcp La, antiferromagnetic bcc Cr and α-Ga.", "The magnetic order is undecided, since the lowest states are too close to rank with confidence."]}, "run_times": {"relaxation_and_ground_state": ["The learned potential PET-OMat, first guess at the structure, which DFT may not use (7 atoms): 9 s on 4 vCPUs (AMD EPYC).", "r²SCAN single point, 9 runs (spin-polarised): from 9 s (7 atoms, 64 k-points) to 26 s (7 atoms, 648 k-points) on 4 vCPUs (AMD EPYC), summing to 2.5 min.", "r²SCAN single point, 6 runs (spin-polarised): from 8 s (14 atoms, 200 k-points, light settings) to 17 s (28 atoms, 96 k-points, light settings) on 16 vCPUs (AMD EPYC), summing to 65 s.", "r²SCAN relaxation, 5 runs (spin-polarised): from 11 s (7 atoms, 294 k-points, 4 steps) to 15 s (14 atoms, 147 k-points, 6 steps) on 16 vCPUs (AMD EPYC), summing to 62 s.", "r²SCAN single point with band energies (14 atoms, 324 k-points, bands at 102 k-points, spin-polarised): 29 s on 16 vCPUs (AMD EPYC).", "Together these used 52 vCPU-minutes."]}}